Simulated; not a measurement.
{"material": "amorphous Ge₄₁As₂₀Te₃₉", "nominal_atomic_percent": {"As": 20.0, "Ge": 41.0, "Te": 39.0}, "how_its_cells_were_made": "A learned potential (a NEP) cooled 6 melts of about 100 atoms (starting temperature 1200 K) at 0.7 K/ps, under 0.3 GPa, and another, PET-MAD, annealed them. VASP, in r²SCAN+rVV10 without spin, then relaxed each glass's atoms and volume at 0 K. The melts were cooled under a load, which was chosen to bring six trial glasses near their measured densities. So fast a quench leaves more disorder than a real glass has, and the composition may really crystallise or unmix.", "cell": "Number 3 of 6. One cell's values scatter about the glass's.", "atoms_in_the_cell": {"As": 20, "Ge": 41, "Te": 39}, "structure": {"method": "A learned potential's quench, last relaxed in r²SCAN+rVV10 by our DFT code.", "cubic_cell_side_angstrom": 14.319, "positions_angstrom": {"As": [[1.69, 11.31, 12.23], [3.81, 3.04, 12.5], [10.93, 6.64, 8.56], [10.05, 4.39, 7.94], [3.83, 10.45, 8.61], [7.9, 13.66, 0.25], [13.87, 9.19, 14.08], [9.2, 5.39, 5.83], [7.79, 2.53, 2.68], [1.8, 6.63, 2.1], [1.97, 9.17, 13.52], [1.48, 10.71, 8.08], [5.54, 1.6, 2.77], [14.08, 8.64, 5.21], [10.77, 0.22, 2.73], [10.84, 7.25, 6.15], [7.43, 5.16, 11.41], [12.73, 1.78, 2.7], [3.17, 4.45, 0.15], [8.03, 7.54, 11.39]], "Ge": [[4.88, 3.85, 1.85], [5.18, 11.49, 5.06], [3.75, 11.48, 10.86], [13.15, 5.29, 13.69], [7.17, 8.5, 1.28], [5.69, 8.2, 11.74], [8.85, 7.96, 9.08], [3.05, 0.66, 12.54], [12.58, 12.51, 9.82], [8.54, 13.11, 11.83], [7.78, 12.11, 2.22], [13.91, 7.09, 1.09], [9.25, 1.27, 1.04], [1.82, 2.05, 5.91], [9.71, 10.29, 9.21], [13.52, 5.59, 9.57], [12.52, 10.12, 3.69], [7.9, 4.26, 9.18], [1.77, 8.39, 3.82], [9.18, 5.9, 0.72], [14.13, 14.14, 3.2], [1.12, 2.12, 9.69], [7.16, 4.87, 1.75], [10.8, 12.38, 5.94], [12.49, 1.17, 7.35], [14.09, 10.62, 1.77], [1.55, 7.65, 11.63], [5.77, 0.5, 0.58], [13.0, 6.38, 5.0], [5.95, 3.59, 5.53], [1.25, 4.64, 3.6], [7.3, 10.58, 6.2], [4.61, 2.62, 9.09], [10.11, 13.95, 7.93], [10.11, 11.24, 2.14], [10.41, 3.75, 4.46], [9.39, 1.55, 4.34], [1.31, 8.38, 7.19], [9.34, 4.66, 12.9], [0.24, 10.89, 10.26], [10.18, 2.36, 13.28]], "Te": [[3.58, 13.49, 0.29], [9.61, 10.2, 4.77], [4.47, 12.71, 7.39], [11.93, 10.66, 7.77], [1.37, 3.03, 1.41], [2.2, 10.68, 2.69], [3.55, 8.27, 5.76], [7.91, 12.01, 8.41], [0.89, 5.1, 11.98], [0.61, 0.45, 11.79], [9.42, 9.41, 0.33], [10.53, 0.53, 11.49], [13.87, 13.06, 0.84], [5.54, 7.02, 14.11], [13.65, 8.43, 10.46], [11.02, 4.28, 1.96], [2.24, 0.2, 3.99], [4.03, 4.97, 4.06], [5.67, 5.0, 7.92], [12.8, 2.86, 9.54], [11.89, 7.56, 2.72], [7.3, 6.99, 3.44], [8.45, 1.46, 6.82], [13.39, 12.51, 5.17], [0.73, 0.25, 7.71], [11.29, 6.18, 12.02], [4.45, 1.55, 6.55], [4.48, 14.02, 10.56], [5.9, 10.73, 12.11], [6.22, 2.36, 13.16], [5.72, 10.55, 1.91], [1.12, 5.77, 7.66], [7.03, 13.43, 4.33], [7.2, 1.78, 9.65], [10.66, 11.17, 11.49], [12.88, 2.93, 5.2], [3.74, 7.29, 10.19], [7.0, 8.18, 7.27], [12.74, 2.64, 13.63]]}}, "density": {"method": "The volume that VASP's r²SCAN+rVV10 gave after the learned potential's quench.", "known_error": "It was about 4% under the measured density in 32 chalcogenide glasses and films.", "g_per_cm3": 5.35}, "thermal_conductivity": {"method": "Calculated by the harmonic theory of Allen and Feldman, in r²SCAN+rVV10 without spin, by our plane-wave PAW DFT code. That relaxed the cell's atoms again at its volume, to 0.003 eV/Å, and found its force constants by perturbation theory, at 300 eV and Γ. They were interpolated to 4×4×4 wavevectors, with the long-ranged forces of the Born charges. A mode's diffusivity sums its couplings to the others by the heat flux, and we gave that sum's delta function a Gaussian's standard deviation of 0.38 meV, which is four spacings of the lower half of the modes. The modes have Bose–Einstein statistics, and the structure is frozen at every temperature. Anharmonicity, the long free paths of sound waves, any electrons' heat and a film's interfaces are left out.", "known_error": "It usually reads low, and it failed its check on changes. For about 35 chalcogenide glasses and films at room temperature, it gave a median of about 0.75 of the measured value, and 0.6 to 1.15 for eight in ten. Most bulk selenides read about 0.7, as did Ge₂Sb₂Te₅, the best-measured film, while one laboratory's films and two Te-rich glasses mostly read high. It followed the changes among bulk Ge–Ga–Se glasses, but among like tellurides it did worse than assuming none. Other temperatures are unchecked, and many such glasses soften or crystallise below 600 K.", "at_300_k_w_per_m_k": 0.166, "along_x_y_and_z_at_300_k_w_per_m_k": [0.15, 0.176, 0.172], "by_temperature_w_per_m_k": {"100 K": 0.153, "150 K": 0.161, "200 K": 0.164, "250 K": 0.165, "300 K": 0.166, "400 K": 0.167, "500 K": 0.167, "600 K": 0.168}}, "dielectric_response": {"method": "Perturbation theory in r²SCAN+rVV10 by our DFT code, on one shifted k-point, with the ions' part from the harmonic modes at Γ. One soft mode can dominate that part in a cell.", "known_error": "These weren't checked against measurements, and defect levels in a quenched cell's gap can inflate them. In 99 chalcogenide cells the electronic constant was a median 6% above that of a method in VASP, and the static one 9%. In this cell, the program warned that the k-points may be too few for this response.", "electronic_dielectric_constant": 18.4, "static_dielectric_constant": 25.9, "mean_born_charges_e": {"As": -0.38, "Ge": 1.77, "Te": -1.66}}, "run_times": ["r²SCAN+rVV10 relaxation, perturbation theory with a field and Allen–Feldman sums in our DFT code (100 atoms): 1,303 s on 16 vCPUs (AMD EPYC)."]}